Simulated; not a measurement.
{"material": "La(001) on TiAl-ended Ti₃AlC(001) (antiperovskite structure)", "family": "metal films on conducting carbides and nitrides", "design": {"metal": "La(001)", "substrate": "Ti3AlC(001):TiAl"}, "interface": "La(001) on TiAl-ended Ti₃AlC(001) (antiperovskite structure)", "metal_structure": "fcc", "model": "A clean film on a clean face, at 0 K. It is strained to a common cell with at least six of its atoms to a layer, and never to a smaller one or a multiple of that, even where the two lattices match, so it usually meets the face at many different sites. The work of adhesion is the work to part them, or twice the metal's surface energy if that is less. The contact angle follows from it by the Young–Dupré equation.", "method": "r²SCAN+rVV10 with PAW at 450 eV, in the DFT code. The learned potential PET-MAD searched for the face's reconstruction and the film's placing, and DFT relaxed the lowest that it found, with the ceramic's lower half held and the film's outer layers rigid. There is no dipole correction. Each material's crystal and surface energy, and an insulator's band edges, were calculated once beforehand, and aren't among this design's timed runs.", "check_against_measurements": {"summary": "The work of adhesion was compared with published wetting, mostly read at second hand (Samsonov 1980, Xiao 1996, Nicholas 1998, Frage 2002, and others). Nearly all is of liquid drops, whose works were divided by 0.78, the median ratio of the liquids' measured tensions to the calculated surface energies. Only six pairs on these crystals were scored, too few for a verdict. Changes between Ag, Cu, Co and Ni on TiN were 0.89 J/m² off, against 1.68 for predicting none. The one change of substrate was 2.7 J/m² off, against a single doubtful angle for Co on ZrN, so the least change is supported only for a change of metal. On TiN and TiC, Ag, Cu, Co and Sn came out 0.5 to 1.2 J/m² too high. Pairs that reacted in the laboratory or were disputed were left out, though some are allowed here, such as Co on TiC. The angle was not scored, and the height is unchecked. Those six are all on the rock salt structure. Two that were found later, Cu on Mo₂C and Ag on Ti₂SnC, were missed by 0.1 and 0.2 J/m². The second was calculated to wet fully, so its value is just twice silver's surface energy. The other structures are unchecked, as are films of Sb, Bi and compounds.", "properties": {"work of adhesion": {"bar": "missed, with an error in a change of 1.30 J/m² where at most 0.45 was allowed, on 4 independent changes where 8 were needed", "least_change_taken_as_resolved": "1.5 J/m²"}}}, "known_limit": "The work to part is the strained film's, while the metal's surface energy is the unstrained one. The contact angle, the cap on the work of adhesion and any interface energy therefore mix the two, and may be biased where the strain changes the film's area by over 5%, as it does in this cell. The size of that bias wasn't calculated.", "warnings": ["This face's ending names its highest atoms, or an ionic crystal's highest cation, which needn't make up its whole outer plane.", "To fit the cell, the film is strained by over 7% in one direction, far more than a thick film would hold. The work to part is that strained film's, while the metal's surface energy, which sets the contact angle and caps the work of adhesion, is the unstrained one."], "caution": "Some of these results are doubtful; see the notes after them.", "work_of_adhesion_J_per_m2": 1.68, "work_to_part_J_per_m2": 2.07, "work_to_part_before_sides_relax_J_per_m2": 2.43, "work_to_part_by_PET_MAD_J_per_m2": 1.82, "given_back_as_sides_relax_J_per_m2": {"film": 0.22, "ceramic": 0.14}, "contact_angle_degrees": 0, "metal_surface_energy_J_per_m2": 0.84, "ceramic_surface_energy_mean_of_both_faces_J_per_m2": 2.25, "first_layer_above_highest_ceramic_atom_angstrom": 2.46, "first_layer_to_nearest_ceramic_atom": {"La–Ti": {"least_angstrom": 3.19, "mean_angstrom": 3.33, "film_atoms": 8, "film_atoms_near_the_least": 7, "near_means_within_angstrom": 0.35}, "La–Al": {"least_angstrom": 3.06, "mean_angstrom": 3.25, "film_atoms": 8, "film_atoms_near_the_least": 8, "near_means_within_angstrom": 0.35}, "La–C": {"least_angstrom": 4.9, "mean_angstrom": 5.06, "film_atoms": 8, "film_atoms_near_the_least": 7, "near_means_within_angstrom": 0.35}}, "in_the_top_angstrom_of_a_cell_of_the_bare_face": "1 Ti and 1 Al", "area_angstrom2": 103.9, "film_principal_strains": [0.047, -0.0936], "angle_as_laid_between_film_shortest_in_plane_bond_and_face_shortest_repeat_degrees": 26.6, "k_mesh": [3, 2, 1], "crystals": ["Ti₃AlC is indexed in Pm-3m, with a = 4.160 Å, as DFT relaxed it. It started from the Materials Project's entry mp-3271, which PET-MAD relaxed first."], "structure_relaxed_by_PET_MAD": {"cell_angstrom": [[8.321, 0.0, 0.0], [0.0, 12.481, 0.0], [0.0, 0.0, 28.448]], "elements": ["Ti", "Ti", "Ti", "Ti", "Ti", "Ti", "Al", "Al", "Al", "Al", "Al", "Al", "Ti", "Ti", "Ti", "Ti", "Ti", "Ti", "Ti", "Ti", "Ti", "Ti", "Ti", "Ti", "C", "C", "C", "C", "C", "C", "Ti", "Ti", "Ti", "Ti", "Ti", "Ti", "Al", "Al", "Al", "Al", "Al", "Al", "Ti", "Ti", "Ti", "Ti", "Ti", "Ti", "Ti", "Ti", "Ti", "Ti", "Ti", "Ti", "C", "C", "C", "C", "C", "C", "La", "La", "La", "La", "La", "La", "La", "La", "La", "La", "La", "La", "La", "La", "La", "La", "La", "La", "La", "La", "La", "La", "La", "La", "La", "La", "La", "La", "La", "La", "La", "La"], "positions_angstrom": [[2.235, 10.536, 11.877], [2.213, 1.934, 11.884], [2.204, 6.222, 11.92], [6.106, 10.547, 11.887], [6.082, 1.945, 11.881], [6.114, 6.273, 11.922], [8.319, -0.003, 11.758], [8.308, 4.1, 12.014], [8.339, 8.391, 12.013], [4.16, 0.001, 11.521], [4.14, 4.13, 11.755], [4.177, 8.354, 11.746], [2.048, -0.002, 9.747], [2.044, 4.158, 9.873], [2.056, 8.32, 9.879], [6.276, -0.0, 9.748], [6.27, 4.16, 9.886], [6.279, 8.322, 9.871], [0.001, 10.383, 9.879], [-0.006, 2.092, 9.884], [-0.002, 6.24, 9.956], [4.162, 10.381, 9.735], [4.154, 2.098, 9.738], [4.158, 6.237, 9.796], [2.08, 10.399, 9.823], [2.073, 2.079, 9.828], [2.074, 6.24, 9.85], [6.244, 10.4, 9.828], [6.237, 2.081, 9.825], [6.243, 6.241, 9.85], [2.08, 10.401, 7.746], [2.08, 2.08, 7.746], [2.08, 6.241, 7.746], [6.24, 10.401, 7.746], [6.24, 2.08, 7.746], [6.24, 6.241, 7.746], [0.0, 0.0, 7.746], [0.0, 4.16, 7.746], [0.0, 8.321, 7.746], [4.16, 0.0, 7.746], [4.16, 4.16, 7.746], [4.16, 8.321, 7.746], [2.08, 0.0, 5.813], [2.08, 4.16, 5.813], [2.08, 8.321, 5.813], [6.24, 0.0, 5.813], [6.24, 4.16, 5.813], [6.24, 8.321, 5.813], [8.321, 10.401, 5.815], [8.321, 2.08, 5.815], [8.321, 6.241, 5.815], [4.16, 10.401, 5.815], [4.16, 2.08, 5.815], [4.16, 6.241, 5.815], [2.08, 10.401, 5.5], [2.08, 2.08, 5.5], [2.08, 6.241, 5.5], [6.241, 10.401, 5.5], [6.241, 2.08, 5.5], [6.241, 6.241, 5.5], [5.983, 8.647, 14.573], [2.51, 8.452, 14.51], [8.309, 6.259, 14.616], [8.136, 14.245, 14.473], [4.144, 12.486, 14.564], [8.488, 10.745, 14.496], [5.867, 16.546, 14.492], [10.627, 16.325, 14.578], [8.493, 8.994, 17.411], [5.715, 6.433, 17.435], [2.594, 6.074, 17.432], [10.029, 12.761, 17.297], [6.599, 12.254, 17.309], [3.847, 9.798, 17.425], [8.158, 16.034, 17.431], [4.484, 15.201, 17.423], [6.244, 9.387, 20.333], [3.124, 7.827, 20.333], [8.324, 6.267, 20.333], [7.284, 14.067, 20.333], [4.164, 12.507, 20.333], [9.364, 10.947, 20.333], [5.204, 17.188, 20.333], [10.404, 15.628, 20.333], [8.844, 8.607, 22.948], [5.724, 7.047, 22.948], [2.604, 5.486, 22.948], [9.884, 13.287, 22.948], [6.764, 11.727, 22.948], [3.644, 10.167, 22.948], [7.804, 16.408, 22.948], [4.684, 14.847, 22.948]]}, "structure_relaxed_by_DFT": {"cell_angstrom": [[8.321, 0.0, 0.0], [0.0, 12.481, 0.0], [0.0, 0.0, 28.448]], "elements": ["Ti", "Ti", "Ti", "Ti", "Ti", "Ti", "Al", "Al", "Al", "Al", "Al", "Al", "Ti", "Ti", "Ti", "Ti", "Ti", "Ti", "Ti", "Ti", "Ti", "Ti", "Ti", "Ti", "C", "C", "C", "C", "C", "C", "Ti", "Ti", "Ti", "Ti", "Ti", "Ti", "Al", "Al", "Al", "Al", "Al", "Al", "Ti", "Ti", "Ti", "Ti", "Ti", "Ti", "Ti", "Ti", "Ti", "Ti", "Ti", "Ti", "C", "C", "C", "C", "C", "C", "La", "La", "La", "La", "La", "La", "La", "La", "La", "La", "La", "La", "La", "La", "La", "La", "La", "La", "La", "La", "La", "La", "La", "La", "La", "La", "La", "La", "La", "La", "La", "La"], "positions_angstrom": [[2.256, 10.566, 11.879], [2.203, 1.888, 11.899], [2.309, 6.216, 11.949], [6.12, 10.597, 11.899], [6.06, 1.918, 11.878], [6.013, 6.265, 11.948], [8.32, 0.0, 11.701], [8.282, 4.09, 11.992], [8.362, 8.394, 11.992], [4.16, 0.0, 11.46], [4.13, 4.083, 11.709], [4.189, 8.399, 11.711], [2.049, 0.0, 9.702], [2.039, 4.157, 9.864], [2.059, 8.324, 9.865], [6.271, 0.001, 9.702], [6.262, 4.158, 9.865], [6.281, 8.325, 9.865], [0.007, 10.39, 9.856], [-0.007, 2.092, 9.858], [0.0, 6.242, 9.977], [4.169, 10.382, 9.695], [4.152, 2.1, 9.694], [4.16, 6.241, 9.773], [2.086, 10.401, 9.827], [2.071, 2.08, 9.837], [2.072, 6.242, 9.863], [6.249, 10.402, 9.837], [6.235, 2.081, 9.827], [6.249, 6.241, 9.863], [2.08, 10.401, 7.746], [2.08, 2.08, 7.746], [2.08, 6.241, 7.746], [6.24, 10.401, 7.746], [6.24, 2.08, 7.746], [6.24, 6.241, 7.746], [0.0, 0.0, 7.746], [0.0, 4.16, 7.746], [0.0, 8.321, 7.746], [4.16, 0.0, 7.746], [4.16, 4.16, 7.746], [4.16, 8.321, 7.746], [2.08, 0.0, 5.813], [2.08, 4.16, 5.813], [2.08, 8.321, 5.813], [6.24, 0.0, 5.813], [6.24, 4.16, 5.813], [6.24, 8.321, 5.813], [8.321, 10.401, 5.815], [8.321, 2.08, 5.815], [8.321, 6.241, 5.815], [4.16, 10.401, 5.815], [4.16, 2.08, 5.815], [4.16, 6.241, 5.815], [2.08, 10.401, 5.5], [2.08, 2.08, 5.5], [2.08, 6.241, 5.5], [6.241, 10.401, 5.5], [6.241, 2.08, 5.5], [6.241, 6.241, 5.5], [6.101, 8.706, 14.495], [2.524, 8.382, 14.446], [8.32, 6.234, 14.48], [8.034, 14.255, 14.378], [4.16, 12.489, 14.521], [8.596, 10.704, 14.382], [5.798, 16.582, 14.443], [10.542, 16.264, 14.504], [8.631, 8.817, 17.508], [5.826, 6.638, 17.377], [2.489, 5.868, 17.391], [10.044, 13.062, 17.243], [6.588, 11.916, 17.246], [3.815, 9.979, 17.431], [8.02, 16.164, 17.516], [4.541, 15.034, 17.446], [6.234, 9.366, 20.05], [3.114, 7.806, 20.05], [8.314, 6.246, 20.05], [7.274, 14.046, 20.05], [4.154, 12.486, 20.05], [9.354, 10.926, 20.05], [5.194, 17.166, 20.05], [10.395, 15.606, 20.05], [8.834, 8.586, 22.666], [5.714, 7.026, 22.666], [2.594, 5.465, 22.666], [9.875, 13.266, 22.666], [6.754, 11.706, 22.666], [3.634, 10.146, 22.666], [7.794, 16.386, 22.666], [4.674, 14.826, 22.666]]}, "work_of_adhesion_is_capped": "The calculated work to part is larger than the metal's own work of cohesion, so the work of adhesion is the latter. The work to part is the interface's, and a margin of under about 0.1 J/m² doesn't settle which would break first.", "notes_on_the_results": {"warnings": ["The first layer's atoms have moved sideways against one another by 0.7 Å in rms, so that layer has turned or rearranged under the rest of the film, and the results are for that structure. In PET-MAD this placing takes 1.82 J/m² to part, against a median of 1.81 for all 16."]}, "run_times": ["search of a film's placings with PET-MAD (92 atoms): 75 s on 16 vCPUs (AMD EPYC).", "r²SCAN+rVV10 relaxation of a slab, 5 runs (32 to 92 atoms): 38 to 801 s each on 16 vCPUs (AMD EPYC, Intel Xeon)."]}